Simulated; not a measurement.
{"formula": "Ba2LaFeO5", "space_group": "P2_1/c", "property": "relaxed structure and formation energy", "method": {"name": "r²SCAN+U (U = 2.5 eV on Fe)", "program": "dft", "known_error": "On oxides and halides with a U in our tests, it missed measured formation enthalpies by 0.03 eV per atom and volumes by 1% on average. Its competing phases and elements may have used any of our builds. Put on one zero, their energies agreed within 0.13 meV per atom in nine of ten, but about one magnetic run in fifty ended in another state."}, "notes": ["The hull is built from a list of measured and predicted phases of these elements, in the same method. Most of those were relaxed by a learned potential and then loosely by DFT, which in a few left the potential's cell as it was.", "The energies of the metals with a U, and of O₂, F₂ and Cl₂, each have a shift that is fitted to measured formation enthalpies.", "A label such as Ba1 counts that element's sites, in the structure's order.", "The formation energy is relative to bcc Ba, double hcp La, Fe's fitted energy and O₂'s fitted energy.", "Our list of phases has no other structure of this formula, so none was compared.", "In our tests on oxides, the gap in r²SCAN with a U missed measured ones by 0.5 eV on average, and was about as often too wide as too narrow.", "r²SCAN+U can choose the wrong magnetic order, or give one to a crystal that really has none."], "values": {"formation_energy_eV_per_atom": -2.881, "energy_above_hull_meV_per_atom": 4, "band_gap_eV": 3.31, "gap_is_direct": false, "least_direct_gap_eV": 3.34, "density_g_per_cm3": 5.77, "volume_Å3_per_atom": 17.57, "magnetic_order": "antiferromagnetic", "kind_of_order_is_decided_in_this_method": true, "net_moment_μB_per_formula_unit": 0.0, "dimensions_of_bonding": 3, "is_polar": false, "nearest_neighbours_Å": {"Fe–O": 1.87, "La–O": 2.35, "Ba–O": 2.66}, "neighbours": {"Ba1": "8 O (7 at 2.69 to 3.01 and 1 at 3.39 Å) and 1 Fe at 3.26 Å [1 more O at 3.60 Å]", "Ba2": "8 O at 2.66 to 3.37 Å [1 more O at 3.89 Å]", "La": "6 O at 2.35 to 2.55 Å [LaO₆ octahedron, angles 79 to 114°]", "Fe": "4 O (1 at 1.87, 1 at 1.89 and 2 at 1.90 Å) [FeO₄ tetrahedron, angles 105 to 114°]", "O1": "2 La at 2.35 and 2.46 Å and 4 Ba at 2.70 to 3.06 Å", "O2": "1 Fe at 1.90 Å, 1 La at 2.46 Å and 4 Ba (3 at 2.73 to 3.00 and 1 at 3.39 Å)", "O3 and O4": "1 Fe at 1.87 to 1.90 Å, 1 La at 2.41 Å and 2 Ba at 2.66 to 2.70 Å", "O5": "1 Fe at 1.89 Å, 1 La at 2.55 Å and 4 Ba at 2.69 to 3.37 Å"}, "shortest_distances_of_other_pairs_Å": {"La–Fe": 3.55, "Ba–La": 3.65, "Ba–Ba": 3.9}, "lowest_mixture_of_other_formulas": [{"formula": "Ba6La2Fe4O15", "space_group": "Cc", "share_of_atoms": 0.75, "formation_energy_eV_per_atom": -2.724, "structure_is_from": "the Materials Project"}, {"formula": "BaLa2O4", "space_group": "Pnma", "share_of_atoms": 0.194, "formation_energy_eV_per_atom": -3.517, "structure_is_from": "the Materials Project"}, {"formula": "BaO", "space_group": "Fm-3m", "share_of_atoms": 0.056, "formation_energy_eV_per_atom": -2.833, "structure_is_from": "the Materials Project"}], "energy_above_that_mixture_meV_per_atom": 4}, "structure": {"cell": {"a": 7.789, "b": 6.21, "c": 14.976, "beta": 119.14}, "sites": [["Ba", "4e", 0.0997, 0.244, 0.1221], ["Ba", "4e", 0.351, 0.7446, 0.3141], ["La", "4e", 0.1792, 0.2387, 0.8846], ["Fe", "4e", 0.3358, 0.7248, 0.0781], ["O", "4e", 0.0264, 0.5222, 0.7683], ["O", "4e", 0.1281, 0.7134, 0.6067], ["O", "4e", 0.2772, 0.6129, 0.4614], ["O", "4e", 0.3146, 0.0725, 0.5456], ["O", "4e", 0.4122, 0.2188, 0.8105]], "relaxed_in": "r²SCAN+U (U = 2.5 eV on Fe)", "before_relaxation": {"source": "a guess, made by putting other elements into another crystal's structure, and relaxing or resizing it with learned potentials", "space_group": "P2_1/c", "cell": {"a": 7.94, "b": 6.203, "c": 14.969, "beta": 120.93}, "sites": [["Ba", "4e", 0.1068, 0.2364, 0.1187], ["Ba", "4e", 0.3585, 0.7298, 0.3295], ["La", "4e", 0.1644, 0.2476, 0.8799], ["Fe", "4e", 0.3407, 0.7264, 0.0846], ["O", "4e", 0.0313, 0.5477, 0.7761], ["O", "4e", 0.1489, 0.7181, 0.6205], ["O", "4e", 0.2683, 0.5914, 0.4715], ["O", "4e", 0.3106, 0.0657, 0.5443], ["O", "4e", 0.3989, 0.221, 0.8131]]}}, "notes_on_the_results": {"notes": ["DFT reaches this structure both by itself and after a learned potential has taken the relaxation's first steps. No distortion of lower symmetry was looked for, except any that an order of spins or orbitals brings, so the crystal may be unstable against one.", "Through its 8 O, Ba1 shares faces with 3 Ba and 2 La, edges with 3 Ba, 2 La and 2 Fe, and corners with 5 Ba and 2 Fe. Through its 8 O, Ba2 shares faces with 3 Ba and 2 La, edges with 3 Ba, 1 La and 2 Fe, and corners with 5 Ba, 2 La and 2 Fe. Through its 6 O, La shares faces with 4 Ba, edges with 3 Ba, and corners with 2 Ba, 2 La (La–O–La 165°) and 4 Fe. Through its 4 O, Fe shares edges with 4 Ba, and corners with 4 Ba and 4 La.", "The relaxed crystal is itself among the listed phases, one built by analogy with a form of Ba₂YFeO₅.", "Occupations of the d shells' natural orbitals, out of 1 for each spin, with U = 2.5 eV on Fe: Fe, majority 1.00 × 2, 0.99 × 3 and minority 0.23 × 2, 0.22, 0.14, 0.13.", "The band gap is indirect, from a point near k = (0, 0.28, 0) to Γ. At their nearest, the two edges' k-points lie 0.28 Å⁻¹ apart. The least direct gap lies at Γ. Here k is in the reciprocal axes of the conventional cell."]}, "run_times": {"relaxation_and_ground_state": ["The learned potential PET-OMat, first guess at the structure, which DFT may not use (36 atoms): 29 s on 4 vCPUs (AMD EPYC).", "r²SCAN+U single point, 21 runs (spin-polarised): from 12 s (36 atoms, 18 k-points, light settings) to 75 s (36 atoms, 60 k-points) on 16 vCPUs (AMD EPYC), summing to 8.4 min.", "r²SCAN+U single point (36 atoms, 18 k-points, light settings): 22 s on 4 vCPUs (AMD EPYC).", "r²SCAN+U relaxation, 2 runs (36 atoms, spin-polarised): 29 s (12 k-points, 5 steps) and 39 s (18 k-points, 6 steps) on 16 vCPUs (AMD EPYC).", "r²SCAN+U single point with band energies, 3 runs (36 atoms, 60 k-points, spin-polarised): from 49 s (bands at 9 k-points) to 2.3 min (bands at 58 k-points) on 16 vCPUs (AMD EPYC), summing to 4.6 min.", "Together these used 3.8 vCPU-hours."]}}